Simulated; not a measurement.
{"formula": "Sr2RhAu3Sn4", "space_group": "P-4m2", "property": "relaxed structure and formation energy", "method": {"name": "r²SCAN", "program": "dft", "known_error": "On alloys and other crystals with few anions or none in our tests, it missed measured formation enthalpies by 0.05 eV per atom and volumes by 1.5% on average. Its competing phases and elements may have used any of our builds. Put on one zero, their energies agreed within 0.13 meV per atom in nine of ten, but about one magnetic run in fifty ended in another state."}, "notes": ["A learned potential took the relaxation's first steps, and DFT finished it. No distortion of lower symmetry was looked for, except any that an order of spins or orbitals brings, so the crystal may be unstable against one.", "The values with spin–orbit coupling rest on a further run, with no atom moved. All the others leave it out.", "The hull is built from a list of measured and predicted phases of these elements, in the same method. Most of those were relaxed by a learned potential and then loosely by DFT, which in a few left the potential's cell as it was.", "In our tests the cohesive energies of 22 transition metals missed by 0.4 eV per atom on average, and a compound carries its elements' errors in proportion.", "The states at the Fermi level are averaged over about 0.1 eV.", "A label such as Au1 counts that element's sites, in the structure's order.", "The formation energy is relative to fcc Sr (ferromagnetic in r²SCAN, unlike the real metal; the moments lower that metal by about 8 meV per Sr atom), fcc Rh, fcc Au and grey Sn.", "Our list of phases has no other structure of this formula, so none was compared.", "r²SCAN puts grey tin, the reference for Sn, about 0.1 eV per atom too far below white tin, the metal (against the real difference in Mehl et al., arXiv:2010.07168). So a metal's formation energy can be about 0.1 eV too high for each Sn atom, as our fit to measured intermetallics also finds, with a wide scatter. That changes its energy above the hull only where elemental Sn is a competing phase."], "values": {"formation_energy_eV_per_atom": -0.585, "energy_above_hull_meV_per_atom": 52, "cohesive_energy_eV_per_atom": 3.82, "band_gap_eV": 0.0, "states_at_fermi_level_per_eV_per_atom": 0.5, "unenhanced_sommerfeld_coefficient_mJ_per_K2_per_mol_of_atoms": 1.17, "density_g_per_cm3": 9.13, "volume_Å3_per_atom": 24.44, "magnetic_order": "none", "formation_energy_with_spin_orbit_eV_per_atom": -0.594, "band_gap_with_spin_orbit_eV": 0.0, "states_at_fermi_level_with_spin_orbit_per_eV_per_atom": 0.49, "dimensions_of_bonding": 3, "is_polar": false, "nearest_neighbours_Å": {"Au–Sn": 2.68, "Rh–Sn": 2.68, "Sr–Au": 3.55}, "neighbours": {"Sr": "6 Au (4 at 3.55 and 2 at 3.57 Å), 2 Rh at 3.57 Å and 8 Sn (4 at 3.57 and 4 at 3.73 Å) [1 more Sn at 4.04 Å]", "Rh": "4 Sn at 2.68 Å, 4 Au at 3.30 Å and 4 Sr at 3.57 Å", "Au1": "4 Sn at 2.68 Å, 4 Rh at 3.30 Å and 4 Sr at 3.57 Å", "Au2": "5 Sn (1 at 2.69 and 4 at 2.82 Å) and 4 Sr at 3.55 Å", "Sn1 and Sn2": "4 Au at 2.82 Å, 4 Sn at 3.30 Å and 4 Sr at 3.73 Å [distorted cuboctahedron]", "Sn3": "2 Rh at 2.68 Å, 3 Au (2 at 2.68 and 1 at 2.69 Å) and 4 Sr at 3.57 Å [1 more Sr at 4.04 Å]"}, "lowest_mixture_of_other_formulas": [{"formula": "SrAu2Sn2", "space_group": "P4/nmm", "share_of_atoms": 0.5, "formation_energy_eV_per_atom": -0.585, "structure_is_from": "the Materials Project"}, {"formula": "SrRh4Sn6", "space_group": "I-42m", "share_of_atoms": 0.275, "formation_energy_eV_per_atom": -0.594, "structure_is_from": "OQMD"}, {"formula": "SrAuSn", "space_group": "Pnma", "share_of_atoms": 0.15, "formation_energy_eV_per_atom": -0.815, "structure_is_from": "the Materials Project"}, {"formula": "SrAu2", "space_group": "Imma", "share_of_atoms": 0.075, "formation_energy_eV_per_atom": -0.793, "structure_is_from": "the Materials Project"}], "energy_above_that_mixture_meV_per_atom": 52}, "structure": {"cell": {"a": 4.663, "c": 11.24}, "sites": [["Sr", "2g", 0, 0.5, 0.2407], ["Rh", "1a", 0, 0, 0], ["Au", "1b", 0.5, 0.5, 0], ["Au", "2g", 0, 0.5, 0.6418], ["Sn", "1c", 0.5, 0.5, 0.5], ["Sn", "1d", 0, 0, 0.5], ["Sn", "2g", 0, 0.5, 0.8816]], "relaxed_in": "r²SCAN", "before_relaxation": {"source": "a calculated one from the Alexandria database", "space_group": "P-4m2", "cell": {"a": 4.737, "c": 11.23}, "sites": [["Sr", "2g", 0, 0.5, 0.238], ["Rh", "1a", 0, 0, 0], ["Au", "1b", 0.5, 0.5, 0], ["Au", "2g", 0, 0.5, 0.6422], ["Sn", "1c", 0.5, 0.5, 0.5], ["Sn", "1d", 0, 0, 0.5], ["Sn", "2g", 0, 0.5, 0.8838]]}}, "notes_on_the_results": {"notes": ["No lower state came from starting with parallel or opposed spins."]}, "run_times": {"relaxation_and_ground_state": ["The learned potential PET-MAD, first guess at the structure, which DFT may not use (10 atoms): 14 s on 4 vCPUs (AMD EPYC).", "r²SCAN single point, 8 runs: from 13 s (10 atoms, 128 k-points, light settings) to 40 s (20 atoms, 64 k-points, spin-polarised, light settings) on 4 vCPUs (AMD EPYC), summing to 3.2 min.", "r²SCAN single point (20 atoms, 64 k-points, spin-polarised, light settings): 27 s on 16 vCPUs (AMD EPYC).", "r²SCAN relaxation (10 atoms, 192 k-points, 5 steps): 17 s on 16 vCPUs (AMD EPYC).", "r²SCAN single point with band energies (10 atoms, 196 k-points, bands at 101 k-points): 19 s on 16 vCPUs (AMD EPYC).", "r²SCAN single point with density of states (10 atoms, 147 k-points, 1,176-point k-mesh for the density of states): 17 s on 16 vCPUs (AMD EPYC).", "r²SCAN+SOC single point with density of states (10 atoms, 147 k-points, 1,176-point k-mesh for the density of states): 55 s on 16 vCPUs (AMD EPYC).", "Together these used 50 vCPU-minutes."]}}